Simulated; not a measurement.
{"formula": "BaIn5", "space_group": "P6/mmm", "property": "orbital make-up of the electronic states", "method": {"name": "r²SCAN, with Löwdin's projections of the states", "program": "our DFT code", "known_error": "In our tests on 61 crystals, our DFT code and VASP agreed within 0.05 eV on a centre and 1 point on a share nine times in ten, but another choice of orbitals often changes a share by 10 to 60% of itself, and typically moves a centre by 0.1 eV, or by 0.3 for an early metal's d and 0.7 for a metal's p."}, "notes": ["Our DFT code projects the states on free atoms' orbitals, made orthogonal by Löwdin's method, and our own script averages over energy, so counts and shares are approximate.", "A shell's centre is the mean energy of the middle 80% of its filled states, over all its element's atoms, and its marks are the means around their 10% and 90% points. Its count includes its share of the bonds, so a formally empty shell has one too.", "Energies are from the Fermi level, and states are counted down to −17 eV. A shell may have gaps between its marks, so its centre is a mean and needn't be a level. Weight in a distant band can pull a mark far out, and the centre too.", "Densities of states are of both spins, and are converged to about 5%, except beside narrow peaks and in dips. Those at the Fermi level are averaged over about 0.1 eV, so beside a steep edge they take in its tail.", "The rest of the states lies in shells that aren't named, such as most elements' outer s, or in no orbital, as between the atoms. Most metals' empty p shells aren't projected on, so their neighbours' counts and shares take in part of that weight.", "The empty d shell of Ba is projected on for the shares, and not for the counts.", "The d shell of Ba is wide enough to take in part of the neighbours' states, so its weight at the Fermi level can be too high.", "These states are calculated without spin–orbit coupling, which would split Ba 5p and In 5p."], "structure": {"cell": {"a": 5.197, "c": 7.597}, "sites": [["Ba", "1a", 0, 0, 0], ["In", "1b", 0, 0, 0.5], ["In", "4h", "1/3", "2/3", 0.2918]], "relaxed_in": "r²SCAN", "starting_structure": "a calculated one from the Alexandria database"}, "values": {"filled_shells": {"Ba 5p": {"electrons_per_atom": 5.9, "centre_eV": -13.95, "lower_mark_eV": -14.1, "upper_mark_eV": -13.6}, "In 5s": {"electrons_per_atom": 1.3, "centre_eV": -4.96, "lower_mark_eV": -8.2, "upper_mark_eV": -1.5}, "In 5p": {"electrons_per_atom": 2.0, "centre_eV": -2.85, "lower_mark_eV": -7.6, "upper_mark_eV": -0.4}}, "states_at_the_fermi_level_per_eV_per_atom": 0.52, "mean_states_per_eV_per_atom_in_ranges_from_the_fermi_level": {"−1.5 to 0 eV": 0.52, "−0.3 to 0 eV": 0.51, "0 to 0.3 eV": 0.5, "0 to 1.5 eV": 0.45}, "shares_at_the_fermi_level_percent": {"In 5p": 64, "Ba 5d": 20, "In 5s": 13, "the rest": 3}, "states_at_the_fermi_level_per_eV_per_atom_of_its_element": {"Ba 5d": 0.61, "In 5s": 0.083, "In 5p": 0.4}}, "ground_state": {"method": "r²SCAN", "program": "our DFT code", "energy_above_hull_meV_per_atom": 79, "magnetic_order": "none"}, "notes_on_the_results": {"notes": ["Within 1.5 eV of the Fermi level the density of states, per eV and atom and averaged over about 0.1 eV, is highest (0.63) at −0.95 eV. Within 1.5 eV of the Fermi level it is lowest (0.33) at +0.40 eV."]}, "run_times": {"this_property": ["Our DFT code, r²SCAN single point with density of states, 2 runs (6 atoms, 320 k-points, 2,025-point k-mesh for the density of states): 18 to 25 s each on 4 vCPUs (AMD EPYC).", "Of these, the runs added for the analysis of the shells (methods run: r²SCAN) used 72 vCPU-seconds.", "Of these, the runs added for the analysis of the Fermi level (methods run: r²SCAN) used 1.7 vCPU-minutes.", "A calculation may also rest on runs that weren't added for it."]}}